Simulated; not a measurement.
{"property": "XPS core-level shifts at a defect", "host": "hexagonal La₂O₃", "formula": "La2O3", "space_group": "P-3m1", "defect": "Ge on a site of La next to Si on a site of La", "symbol": "Ge_La–Si_La(0)", "charge": 0, "series": ["Core-level shifts of Si in hexagonal La₂O₃", "Core-level shifts of Ge in hexagonal La₂O₃", "Core-level shifts of the host's atoms around a guest on a site of La next to Si on a site of La in hexagonal La₂O₃"], "method": "Every value is calculated by DFT, and not measured, in the plane-wave PAW program VASP 6.6.1. The cell has 120 sites, on a lattice from r²SCAN in our DFT code, with one mean-value k-point, a cutoff of 410 eV, a finer grid for the density than usual and the PAW files Ge_d_GW, La, O and Si_GW. The start is the lowest state of this charge in an earlier search of many sites, shapes and spins, in r²SCAN and HSE06. Its relaxation is in the meta-GGA r²SCAN, as a closed shell. That state's bonds, charges and core levels are used to choose at most three atoms, within 5.5 Å of the defect. On that structure, r²SCAN, the screened hybrid HSE06 and the GGA PBEsol give each one's binding energy as the difference of two total energies (ΔSCF), without and with a whole core hole. Its electron leaves the cell, the valence electrons relax, and the atoms and the other core electrons are held. The hole has no spin, and there is no spin–orbit coupling. Such an energy holds a constant of the PAW file, so only its shift is given, from a reference in the same supercell. Our own code aligns each cell with the perfect one by its far atoms' core levels, and takes out the potential of a charged defect's images, as Kumagai and Oba's point charges (Phys. Rev. B 89, 195205) in the crystal's calculated static permittivity. Bader charges are from critic2, with the smooth valence density summed in the whole density's basins, so they can differ from all-electron ones. The warm-ups start from neutral atoms' density, which in a charged cell draws a harmless warning from VASP's mixer (BRMIX).", "definitions": "A positive shift is to a higher binding energy. It's that between two peaks of one sample, with one Fermi level, in the limit of few defects. A defect that moves the Fermi level also moves all the peaks together, which isn't counted. A charged defect's own potential is counted, with no screening by free carriers or by a nearby defect of the other sign. The initial-state part is from the Kohn–Sham core level in the ground state, and the screening part is the rest, which is negative where the electrons screen the hole better than at the reference. The final state is the one that an SCF with a closed shell reached, and there are no satellites, widths or intensities. Few atoms lie beside a dilute defect, so a shift doesn't show that its peak could be seen. A small v is a vacancy.", "lab_check": "This method missed its lab check, whose mark was a mean miss of 25%. On 36 shifts of a host's atom with one or two known bonds changed, r²SCAN's mean miss was 0.63 eV, or 56% of the measured shifts' mean size (59% in HSE06 and 52% in PBEsol). Of the 34 that were measured at 0.3 eV or more, it gave 33 the right sign and 1 almost no shift, but it gave the smaller shift of Si–H in silicon the wrong sign. All are lines of O, C, Si, Ge or As, so no metal's line was checked, and none was measured at a lone defect in a bulk crystal. They are of the same bond at a surface, at an interface or in a film, where its strain, screening and charge differ. Our shift was too large in 13 of the 14 where our defect was charged (mostly O–H), and too small in 15 of the 22 where it was neutral. On 6 shifts between two forms of a guest, mostly in heavily doped or implanted samples, r²SCAN's mean miss was 2.55 eV (89%), with every sign right. Most of that miss is from two shifts in SiO₂ between forms of opposite charge, which it made about 2.5 times too large.", "known_error": "In our tests in r²SCAN, a cell about twice as large moved 35 shifts at 16 charged defects by a mean 0.02 eV (1.5% of their mean size) and at most 0.08, and 12 shifts at 6 neutral ones by a mean 0.04 eV (6%) and at most 0.15, at a deep defect in silicon. A cutoff of 600 eV with harder PAW files for the light elements moved 20 shifts by a mean 0.01 eV (0.7%). Like atoms' core levels in the perfect cells differ by up to 0.04 eV, and mostly by under 0.01, so a shift of under 0.1 eV means little. Searching 61 defects again, with three times the random moves, found a lower state at 7 of their 183 stable charges (4%).", "notes": ["In our tests on a few gas molecules, the frozen core of this PAW file for Si made Si 2p shifts about 10% larger than all-electron ΔSCF's in PySCF with bonds to F or Cl, and about 20% with bonds to O."], "lines": [{"line": "Si 2p", "atom": "Si1", "which": "the defect's own Si", "neighbours_in_r²SCAN": "4 O at 1.64 to 1.67 Å", "Bader_charge_in_r²SCAN_e": 3.18, "against": "the line of Si_La(+1) in the same crystal", "shift_eV": {"r²SCAN": -0.36, "HSE06": -0.37, "PBEsol": -0.34}, "agreement_between_methods": "The three methods agree on the sign. They span 0.03 eV, or 8% of their mean size.", "parts_in_r²SCAN_eV": {"initial_state": -0.34, "screening": -0.02}, "alignment_and_images_included_in_r²SCAN_eV": -0.21, "reference_sites_in_r²SCAN": [{"neighbours": "4 O at 1.65 to 1.68 Å", "Bader_charge_e": 3.18}]}, {"line": "Ge 2p", "atom": "Ge2", "which": "the defect's own Ge", "neighbours_in_r²SCAN": "3 O at 1.90 to 2.11 Å", "Bader_charge_in_r²SCAN_e": 1.24, "against": "the line of Ge_La(+1) in the same crystal", "shift_eV": {"r²SCAN": -1.29, "HSE06": -1.3, "PBEsol": -1.18}, "agreement_between_methods": "The three methods agree on the sign. They span 0.12 eV, or 10% of their mean size.", "parts_in_r²SCAN_eV": {"initial_state": -1.05, "screening": -0.24}, "alignment_and_images_included_in_r²SCAN_eV": -0.21, "reference_sites_in_r²SCAN": [{"neighbours": "4 O at 1.77 to 1.82 Å", "Bader_charge_e": 2.36}]}, {"line": "O 1s", "atom": "O3", "which": "the O whose bonds the defect changes most, or one of several such, which is on or near a site of its own, 1.6 Å from the nearest part of the defect", "neighbours_in_r²SCAN": "1 Si at 1.64 Å and 3 La at 2.53 to 3.26 Å", "Bader_charge_in_r²SCAN_e": -1.56, "against": "the line of O on the same kind of site in the perfect crystal", "shift_eV": {"r²SCAN": 0.8, "HSE06": 0.81, "PBEsol": 0.69}, "shift_from_the_mean_line_of_all_its_sites_eV": {"r²SCAN": 0.94, "HSE06": 0.94, "PBEsol": 0.82}, "agreement_between_methods": "The three methods agree on the sign. They span 0.12 eV, or 16% of their mean size.", "parts_in_r²SCAN_eV": {"initial_state": 0.16, "screening": 0.64}, "alignment_and_images_included_in_r²SCAN_eV": -0.24, "reference_sites_in_r²SCAN": [{"share": 0.33, "neighbours": "6 La at 2.73 Å", "Bader_charge_e": -1.44, "shift_from_the_mean_eV": -0.27}, {"is_this_atom's": true, "share": 0.67, "neighbours": "4 La at 2.37 to 2.45 Å", "Bader_charge_e": -1.37, "shift_from_the_mean_eV": 0.13}]}], "structure_in_r²SCAN": {"shape": "One Si lies 0.86 Å from a 7-fold site of La, with 4 O at 1.64 to 1.67 Å. One Ge lies 0.70 Å from a 7-fold site of La, with 3 O at 1.90 to 2.11 Å. Those two atoms are 3.86 Å apart.", "largest_force_eV_per_Å": 0.03, "triplet_above_the_closed_shell_at_this_structure_and_k_point_eV": 3.44, "nearest_and_most_shifted_atoms": {"columns": "atom, x, y and z (Å from the defect's middle), Bader charge (e), and initial-state shift (eV; Ge 2p, La 3d, O 1s and Si 2p) from its own site in the perfect crystal, or for one of the defect's own atoms from its reference", "rows": ["Si1 1.222 0.704 -1.318 +3.18 -0.34", "Ge2 -1.222 -0.704 1.318 +1.24 -1.05", "O3 -0.087 -0.054 -1.950 -1.56 +0.16", "O4 1.138 0.664 0.340 -1.53 +0.17", "O5 1.255 2.344 -1.622 -1.57 +0.42", "O6 2.661 -0.093 -1.596 -1.56 +0.41", "O7 -0.860 -2.264 0.292 -1.36 +0.51", "O8 -2.386 0.394 0.287 -1.36 +0.50", "O9 -2.838 -1.619 2.318 -1.40 +0.42", "O10 -0.805 2.284 2.517 -1.40 -0.27", "O11 1.574 -1.783 2.569 -1.41 -0.22", "La12 3.144 -0.455 1.049 +2.10 +0.04", "La13 1.165 2.944 1.073 +2.11 +0.09", "La14 -2.645 0.785 3.942 +2.09 +0.09", "La15 -0.653 -2.684 3.972 +2.09 +0.09", "O16 -0.735 -0.401 4.659 -1.37 -0.02", "O17 1.315 -1.992 -3.742 -1.39 -0.40", "O18 3.567 2.007 -3.776 -1.40 -0.36", "O19 -1.065 2.077 -3.797 -1.40 -0.35"]}, "references": {"Ge_La(+1)": "One Ge lies 0.79 Å from a 7-fold site of La, with 4 O at 1.77 to 1.82 Å.", "Si_La(+1)": "One Si lies 0.91 Å from a 7-fold site of La, with 4 O at 1.65 to 1.68 Å."}, "primitive_cell_Å": ["3.9352 0.0000 0.0000", "-1.9676 3.4080 0.0000", "0.0000 0.0000 6.1270"], "supercell_matrix": [[2, 4, 0], [2, -2, 0], [-1, -2, -2]], "nearest_image_Å": 13.6}, "run_times": ["r²SCAN relaxation in VASP, with core levels and a triplet's single point, 3 runs (120 atoms): 2,466 to 3,833 s each on 16 vCPUs (AMD EPYC, Intel Xeon).", "r²SCAN relaxation of the perfect cell in VASP, with core levels (120 atoms): 924 s on 16 vCPUs (AMD EPYC).", "r²SCAN single point in VASP, for Bader charges, with no result: 3,294 s on 16 vCPUs (AMD EPYC).", "r²SCAN single point in VASP, and its Bader charges in critic2 (120 atoms): 334 s on 32 vCPUs (AMD EPYC).", "r²SCAN single point in VASP, and its Bader charges in critic2, 3 runs (120 atoms): 645 to 813 s each on 16 vCPUs (AMD EPYC).", "r²SCAN single points without a core hole and with each, in VASP, from a semilocal warm-up, 4 runs (120 atoms): 2,161 to 2,884 s each on 16 vCPUs (AMD EPYC).", "HSE06 single point without a core hole, in VASP, from a semilocal warm-up, 4 runs (120 atoms): 1,653 to 2,046 s each on 16 vCPUs (AMD EPYC, Intel Xeon).", "HSE06 single point with a core hole, in VASP, from a semilocal warm-up, 7 runs (120 atoms): 1,311 to 3,740 s each on 16 vCPUs (AMD EPYC, Intel Xeon).", "PBEsol single points without a core hole and with each, in VASP, from a semilocal warm-up, 4 runs (120 atoms): 231 to 1,022 s each on 16 vCPUs (AMD EPYC, Intel Xeon).", "PBEsol single point without a core hole, in VASP, from a semilocal warm-up (120 atoms): 240 s on 16 vCPUs (AMD EPYC)."]}